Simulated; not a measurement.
{"series": "A free film of ZrO2, 6 layers of cations thick, with 4 in each, at its crystal's own lattice, doped with 1 × (1 Mg for Zr and 1 O vacancy) in the cell", "what_changes": "the phase and its face", "about": "These values are gathered from the members' own records, and the series may have further members that aren't given here. A pair of members is compared in the methods that have both. The methods disagree on it if two put it in opposite orders, each by more than any stated margin, and it's otherwise too close to tell if one is within that margin. Signs are counted likewise. A percentage is null where the mean size is within the margin. Agreement between methods doesn't show that they're right.", "quantities": [{"quantity": "the segregation energy from the middle to the top layer, in eV for each atom of the first-named dopant", "methods_and_checks": ["Single points, in VASP unless another code is named, on r²SCAN+rVV10 structures that the learned potential PET-MAD searched, at 0 K with static nuclei. One-shot HSE06 is HSE06's energy and levels on r²SCAN+rVV10's orbitals, without self-consistency. Each member is in the lowest form that was found to keep its phase and its dopants' depth, and their sites in those needn't be alike. r²SCAN+rVV10's segregation energies, against 4 estimated from annealed surfaces (Y in ZrO2 and Al2O3, Ca in MgO and Mg in Al2O3): 143% off on average (our mark is 50%), and 3 are too large in size; 4 of 4 have the right sign. This missed our marks. Their trends across dopants, and the solution energies, are unchecked. A search with twice the effort, from another seed, found a lower form, by over 0.05 eV a cell, in 3 of 35 of the dopants' depths that keep their phase. The largest gain was 1.05 eV a cell, or 70% of their mean solution energy."], "members": [{"member": "monoclinic (P2₁/c), (-111)", "note": "Its record lists doubts. With the dopants in the second layer, the O vacancy has ended at or partly at the top face, so the values there include its own segregation.", "r²SCAN+rVV10": -1.708, "r²SCAN": -1.61, "PBEsol": -1.58, "LDA": -1.729, "one-shot HSE06": -1.613}, {"member": "monoclinic (P2₁/c), (001)", "note": "Its record lists doubts.", "r²SCAN+rVV10": -1.428, "r²SCAN": -1.373, "PBEsol": -1.253, "LDA": -1.397, "one-shot HSE06": -1.37}, {"member": "polar orthorhombic (Pca2₁), (001), with 2 × (OH⁻ added on the polarisation's positive face and H⁺ added on its negative one)", "note": "Its record lists doubts. With the dopants in the middle, the bonds of a face's layer change by 0.50 Å, though the film passes our mark, so the values that count from it include that rearrangement. Its top is the polarisation's negative face.", "r²SCAN+rVV10": -0.804, "r²SCAN": -0.645, "PBEsol": -0.635, "LDA": -0.889, "one-shot HSE06": -0.572}, {"member": "polar orthorhombic (Pca2₁), (100)", "note": "Its record lists doubts. With the dopants in the middle, the bonds of a face's layer change by 0.32 Å, though the film passes our mark, so the values that count from it include that rearrangement.", "r²SCAN+rVV10": -1.308, "r²SCAN": -1.201, "PBEsol": -1.195, "LDA": -1.448, "one-shot HSE06": -1.268}, {"member": "tetragonal (P4₂/nmc), (101)", "note": "Its record lists doubts. With the dopants in the middle, the bonds of a face's layer change by 0.38 Å, though the film passes our mark, so the values that count from it include that rearrangement.", "r²SCAN+rVV10": -1.096, "r²SCAN": -1.032, "PBEsol": -0.969, "LDA": -1.067, "one-shot HSE06": -1.045}], "agreement": {"margin": 0.03, "all methods": {"on_each_member's_sign": {"agree": 5, "disagree": 0}, "on_each_pair's_order": {"agree": 9, "disagree": 1}}, "r²SCAN against r²SCAN+rVV10": {"on_each_member's_sign": {"agree": 5, "disagree": 0}, "on_each_pair's_order": {"agree": 10, "disagree": 0}, "mean_difference": 0.0966, "mean_absolute_difference_as_percent_of_the_mean_size": 7.6, "mean_absolute_difference_in_changes_between_members_as_percent_of_their_mean_size": 11.7}, "PBEsol against r²SCAN+rVV10": {"on_each_member's_sign": {"agree": 5, "disagree": 0}, "on_each_pair's_order": {"agree": 10, "disagree": 0}, "mean_difference": 0.142, "mean_absolute_difference_as_percent_of_the_mean_size": 11.2, "mean_absolute_difference_in_changes_between_members_as_percent_of_their_mean_size": 7.8}, "LDA against r²SCAN+rVV10": {"on_each_member's_sign": {"agree": 5, "disagree": 0}, "on_each_pair's_order": {"agree": 9, "disagree": 1}, "mean_difference": -0.0372, "mean_absolute_difference_as_percent_of_the_mean_size": 4.8, "mean_absolute_difference_in_changes_between_members_as_percent_of_their_mean_size": 21.3}, "one-shot HSE06 against r²SCAN+rVV10": {"on_each_member's_sign": {"agree": 5, "disagree": 0}, "on_each_pair's_order": {"agree": 10, "disagree": 0}, "mean_difference": 0.0952, "mean_absolute_difference_as_percent_of_the_mean_size": 7.5, "mean_absolute_difference_in_changes_between_members_as_percent_of_their_mean_size": 20.0}}}, {"quantity": "the segregation energy from the middle to the second layer, in eV for each atom of the first-named dopant", "methods_and_checks": ["Single points, in VASP unless another code is named, on r²SCAN+rVV10 structures that the learned potential PET-MAD searched, at 0 K with static nuclei. One-shot HSE06 is HSE06's energy and levels on r²SCAN+rVV10's orbitals, without self-consistency. Each member is in the lowest form that was found to keep its phase and its dopants' depth, and their sites in those needn't be alike. r²SCAN+rVV10's segregation energies, against 4 estimated from annealed surfaces (Y in ZrO2 and Al2O3, Ca in MgO and Mg in Al2O3): 143% off on average (our mark is 50%), and 3 are too large in size; 4 of 4 have the right sign. This missed our marks. Their trends across dopants, and the solution energies, are unchecked. A search with twice the effort, from another seed, found a lower form, by over 0.05 eV a cell, in 3 of 35 of the dopants' depths that keep their phase. The largest gain was 1.05 eV a cell, or 70% of their mean solution energy."], "members": [{"member": "monoclinic (P2₁/c), (-111)", "note": "Its record lists doubts. With the dopants in the second layer, the O vacancy has ended at or partly at the top face, so the values there include its own segregation.", "r²SCAN+rVV10": -0.74, "r²SCAN": -0.659, "PBEsol": -0.67, "LDA": -0.81, "one-shot HSE06": -0.683}, {"member": "monoclinic (P2₁/c), (001)", "note": "Its record lists doubts.", "r²SCAN+rVV10": -0.516, "r²SCAN": -0.544, "PBEsol": -0.486, "LDA": -0.469, "one-shot HSE06": -0.633}, {"member": "polar orthorhombic (Pca2₁), (100)", "note": "Its record lists doubts. With the dopants in the middle, the bonds of a face's layer change by 0.32 Å, though the film passes our mark, so the values that count from it include that rearrangement.", "r²SCAN+rVV10": -0.638, "r²SCAN": -0.624, "PBEsol": -0.699, "LDA": -0.823, "one-shot HSE06": -0.795}, {"member": "tetragonal (P4₂/nmc), (101)", "note": "Its record lists doubts. With the dopants in the middle, the bonds of a face's layer change by 0.38 Å, though the film passes our mark, so the values that count from it include that rearrangement.", "r²SCAN+rVV10": -1.034, "r²SCAN": -1.013, "PBEsol": -0.977, "LDA": -1.038, "one-shot HSE06": -1.027}], "agreement": {"margin": 0.03, "all methods": {"on_each_member's_sign": {"agree": 4, "disagree": 0}, "on_each_pair's_order": {"agree": 5, "disagree": 1}}, "r²SCAN against r²SCAN+rVV10": {"on_each_member's_sign": {"agree": 4, "disagree": 0}, "on_each_pair's_order": {"agree": 6, "disagree": 0}, "mean_difference": 0.022, "mean_absolute_difference_as_percent_of_the_mean_size": 4.9, "mean_absolute_difference_in_changes_between_members_as_percent_of_their_mean_size": 20.2}, "PBEsol against r²SCAN+rVV10": {"on_each_member's_sign": {"agree": 4, "disagree": 0}, "on_each_pair's_order": {"agree": 5, "disagree": 0, "too_close_to_tell": 1}, "mean_difference": 0.024, "mean_absolute_difference_as_percent_of_the_mean_size": 7.4, "mean_absolute_difference_in_changes_between_members_as_percent_of_their_mean_size": 25.4}, "LDA against r²SCAN+rVV10": {"on_each_member's_sign": {"agree": 4, "disagree": 0}, "on_each_pair's_order": {"agree": 5, "disagree": 0, "too_close_to_tell": 1}, "mean_difference": -0.053, "mean_absolute_difference_as_percent_of_the_mean_size": 10.5, "mean_absolute_difference_in_changes_between_members_as_percent_of_their_mean_size": 46.0}, "one-shot HSE06 against r²SCAN+rVV10": {"on_each_member's_sign": {"agree": 4, "disagree": 0}, "on_each_pair's_order": {"agree": 5, "disagree": 1}, "mean_difference": -0.0525, "mean_absolute_difference_as_percent_of_the_mean_size": 11.5, "mean_absolute_difference_in_changes_between_members_as_percent_of_their_mean_size": 46.3}}}, {"quantity": "the segregation energy from the second to the top layer, in eV for each atom of the first-named dopant", "methods_and_checks": ["Single points, in VASP unless another code is named, on r²SCAN+rVV10 structures that the learned potential PET-MAD searched, at 0 K with static nuclei. One-shot HSE06 is HSE06's energy and levels on r²SCAN+rVV10's orbitals, without self-consistency. Each member is in the lowest form that was found to keep its phase and its dopants' depth, and their sites in those needn't be alike. r²SCAN+rVV10's segregation energies, against 4 estimated from annealed surfaces (Y in ZrO2 and Al2O3, Ca in MgO and Mg in Al2O3): 143% off on average (our mark is 50%), and 3 are too large in size; 4 of 4 have the right sign. This missed our marks. Their trends across dopants, and the solution energies, are unchecked. A search with twice the effort, from another seed, found a lower form, by over 0.05 eV a cell, in 3 of 35 of the dopants' depths that keep their phase. The largest gain was 1.05 eV a cell, or 70% of their mean solution energy."], "members": [{"member": "monoclinic (P2₁/c), (-111)", "note": "Its record lists doubts. With the dopants in the second layer, the O vacancy has ended at or partly at the top face, so the values there include its own segregation.", "r²SCAN+rVV10": -0.968, "r²SCAN": -0.951, "PBEsol": -0.91, "LDA": -0.919, "one-shot HSE06": -0.93}, {"member": "monoclinic (P2₁/c), (001)", "note": "Its record lists doubts.", "r²SCAN+rVV10": -0.912, "r²SCAN": -0.829, "PBEsol": -0.767, "LDA": -0.928, "one-shot HSE06": -0.737}, {"member": "polar orthorhombic (Pca2₁), (100)", "note": "Its record lists doubts. With the dopants in the middle, the bonds of a face's layer change by 0.32 Å, though the film passes our mark, so the values that count from it include that rearrangement.", "r²SCAN+rVV10": -0.67, "r²SCAN": -0.577, "PBEsol": -0.496, "LDA": -0.625, "one-shot HSE06": -0.473}, {"member": "tetragonal (P4₂/nmc), (101)", "note": "Its record lists doubts. With the dopants in the middle, the bonds of a face's layer change by 0.38 Å, though the film passes our mark, so the values that count from it include that rearrangement.", "r²SCAN+rVV10": -0.063, "r²SCAN": -0.02, "PBEsol": 0.007, "LDA": -0.028, "one-shot HSE06": -0.019}], "agreement": {"margin": 0.03, "all methods": {"on_each_member's_sign": {"agree": 3, "disagree": 0, "too_close_to_tell": 1}, "on_each_pair's_order": {"agree": 5, "disagree": 0, "too_close_to_tell": 1}}, "r²SCAN against r²SCAN+rVV10": {"on_each_member's_sign": {"agree": 3, "disagree": 0, "too_close_to_tell": 1}, "on_each_pair's_order": {"agree": 6, "disagree": 0}, "mean_difference": 0.059, "mean_absolute_difference_as_percent_of_the_mean_size": 9.0, "mean_absolute_difference_in_changes_between_members_as_percent_of_their_mean_size": 9.1}, "PBEsol against r²SCAN+rVV10": {"on_each_member's_sign": {"agree": 3, "disagree": 0, "too_close_to_tell": 1}, "on_each_pair's_order": {"agree": 6, "disagree": 0}, "mean_difference": 0.112, "mean_absolute_difference_as_percent_of_the_mean_size": 17.1, "mean_absolute_difference_in_changes_between_members_as_percent_of_their_mean_size": 14.3}, "LDA against r²SCAN+rVV10": {"on_each_member's_sign": {"agree": 3, "disagree": 0, "too_close_to_tell": 1}, "on_each_pair's_order": {"agree": 5, "disagree": 0, "too_close_to_tell": 1}, "mean_difference": 0.0282, "mean_absolute_difference_as_percent_of_the_mean_size": 5.5, "mean_absolute_difference_in_changes_between_members_as_percent_of_their_mean_size": 6.9}, "one-shot HSE06 against r²SCAN+rVV10": {"on_each_member's_sign": {"agree": 3, "disagree": 0, "too_close_to_tell": 1}, "on_each_pair's_order": {"agree": 6, "disagree": 0}, "mean_difference": 0.114, "mean_absolute_difference_as_percent_of_the_mean_size": 17.4, "mean_absolute_difference_in_changes_between_members_as_percent_of_their_mean_size": 20.6}}}, {"quantity": "the solution energy in the middle, against the dopants' and the host's own compounds, in eV for each atom of the first-named dopant", "methods_and_checks": ["Single points, in VASP unless another code is named, on r²SCAN+rVV10 structures that the learned potential PET-MAD searched, at 0 K with static nuclei. One-shot HSE06 is HSE06's energy and levels on r²SCAN+rVV10's orbitals, without self-consistency. Each member is in the lowest form that was found to keep its phase and its dopants' depth, and their sites in those needn't be alike. r²SCAN+rVV10's segregation energies, against 4 estimated from annealed surfaces (Y in ZrO2 and Al2O3, Ca in MgO and Mg in Al2O3): 143% off on average (our mark is 50%), and 3 are too large in size; 4 of 4 have the right sign. This missed our marks. Their trends across dopants, and the solution energies, are unchecked. A search with twice the effort, from another seed, found a lower form, by over 0.05 eV a cell, in 3 of 35 of the dopants' depths that keep their phase. The largest gain was 1.05 eV a cell, or 70% of their mean solution energy."], "members": [{"member": "monoclinic (P2₁/c), (-111)", "note": "Its record lists doubts. With the dopants in the second layer, the O vacancy has ended at or partly at the top face, so the values there include its own segregation.", "r²SCAN+rVV10": 2.099, "r²SCAN": 1.976, "PBEsol": 1.879, "LDA": 2.08, "one-shot HSE06": 1.899}, {"member": "monoclinic (P2₁/c), (001)", "note": "Its record lists doubts.", "r²SCAN+rVV10": 1.516, "r²SCAN": 1.466, "PBEsol": 1.357, "LDA": 1.451, "one-shot HSE06": 1.464}, {"member": "polar orthorhombic (Pca2₁), (001), with 2 × (OH⁻ added on the polarisation's positive face and H⁺ added on its negative one)", "note": "Its record lists doubts. With the dopants in the middle, the bonds of a face's layer change by 0.50 Å, though the film passes our mark, so the values that count from it include that rearrangement. Its top is the polarisation's negative face.", "r²SCAN+rVV10": 0.763, "r²SCAN": 0.576, "PBEsol": 0.48, "LDA": 0.763, "one-shot HSE06": 0.451}, {"member": "polar orthorhombic (Pca2₁), (100)", "note": "Its record lists doubts. With the dopants in the middle, the bonds of a face's layer change by 0.32 Å, though the film passes our mark, so the values that count from it include that rearrangement.", "r²SCAN+rVV10": 1.634, "r²SCAN": 1.524, "PBEsol": 1.345, "LDA": 1.485, "one-shot HSE06": 1.458}, {"member": "tetragonal (P4₂/nmc), (101)", "note": "Its record lists doubts. With the dopants in the middle, the bonds of a face's layer change by 0.38 Å, though the film passes our mark, so the values that count from it include that rearrangement.", "r²SCAN+rVV10": 1.399, "r²SCAN": 1.221, "PBEsol": 1.118, "LDA": 1.42, "one-shot HSE06": 1.07}], "agreement": {"margin": 0.03, "all methods": {"on_each_member's_sign": {"agree": 5, "disagree": 0}, "on_each_pair's_order": {"agree": 9, "disagree": 0, "too_close_to_tell": 1}}, "r²SCAN against r²SCAN+rVV10": {"on_each_member's_sign": {"agree": 5, "disagree": 0}, "on_each_pair's_order": {"agree": 10, "disagree": 0}, "mean_difference": -0.13, "mean_absolute_difference_as_percent_of_the_mean_size": 8.7, "mean_absolute_difference_in_changes_between_members_as_percent_of_their_mean_size": 11.8}, "PBEsol against r²SCAN+rVV10": {"on_each_member's_sign": {"agree": 5, "disagree": 0}, "on_each_pair's_order": {"agree": 9, "disagree": 0, "too_close_to_tell": 1}, "mean_difference": -0.246, "mean_absolute_difference_as_percent_of_the_mean_size": 16.6, "mean_absolute_difference_in_changes_between_members_as_percent_of_their_mean_size": 11.1}, "LDA against r²SCAN+rVV10": {"on_each_member's_sign": {"agree": 5, "disagree": 0}, "on_each_pair's_order": {"agree": 10, "disagree": 0}, "mean_difference": -0.0424, "mean_absolute_difference_as_percent_of_the_mean_size": 3.4, "mean_absolute_difference_in_changes_between_members_as_percent_of_their_mean_size": 13.9}, "one-shot HSE06 against r²SCAN+rVV10": {"on_each_member's_sign": {"agree": 5, "disagree": 0}, "on_each_pair's_order": {"agree": 9, "disagree": 0, "too_close_to_tell": 1}, "mean_difference": -0.214, "mean_absolute_difference_as_percent_of_the_mean_size": 14.4, "mean_absolute_difference_in_changes_between_members_as_percent_of_their_mean_size": 23.7}}}, {"quantity": "the solution energy in the top layer, against the dopants' and the host's own compounds, in eV for each atom of the first-named dopant", "methods_and_checks": ["Single points, in VASP unless another code is named, on r²SCAN+rVV10 structures that the learned potential PET-MAD searched, at 0 K with static nuclei. One-shot HSE06 is HSE06's energy and levels on r²SCAN+rVV10's orbitals, without self-consistency. Each member is in the lowest form that was found to keep its phase and its dopants' depth, and their sites in those needn't be alike. r²SCAN+rVV10's segregation energies, against 4 estimated from annealed surfaces (Y in ZrO2 and Al2O3, Ca in MgO and Mg in Al2O3): 143% off on average (our mark is 50%), and 3 are too large in size; 4 of 4 have the right sign. This missed our marks. Their trends across dopants, and the solution energies, are unchecked. A search with twice the effort, from another seed, found a lower form, by over 0.05 eV a cell, in 3 of 35 of the dopants' depths that keep their phase. The largest gain was 1.05 eV a cell, or 70% of their mean solution energy."], "members": [{"member": "monoclinic (P2₁/c), (-111)", "note": "Its record lists doubts. With the dopants in the second layer, the O vacancy has ended at or partly at the top face, so the values there include its own segregation.", "r²SCAN+rVV10": 0.391, "r²SCAN": 0.366, "PBEsol": 0.298, "LDA": 0.35, "one-shot HSE06": 0.286}, {"member": "monoclinic (P2₁/c), (001)", "note": "Its record lists doubts.", "r²SCAN+rVV10": 0.088, "r²SCAN": 0.093, "PBEsol": 0.104, "LDA": 0.054, "one-shot HSE06": 0.094}, {"member": "polar orthorhombic (Pca2₁), (001), with 2 × (OH⁻ added on the polarisation's positive face and H⁺ added on its negative one)", "note": "Its record lists doubts. With the dopants in the middle, the bonds of a face's layer change by 0.50 Å, though the film passes our mark, so the values that count from it include that rearrangement. Its top is the polarisation's negative face.", "r²SCAN+rVV10": -0.042, "r²SCAN": -0.069, "PBEsol": -0.155, "LDA": -0.126, "one-shot HSE06": -0.12}, {"member": "polar orthorhombic (Pca2₁), (100)", "note": "Its record lists doubts. With the dopants in the middle, the bonds of a face's layer change by 0.32 Å, though the film passes our mark, so the values that count from it include that rearrangement.", "r²SCAN+rVV10": 0.326, "r²SCAN": 0.323, "PBEsol": 0.149, "LDA": 0.037, "one-shot HSE06": 0.191}, {"member": "tetragonal (P4₂/nmc), (101)", "note": "Its record lists doubts. With the dopants in the middle, the bonds of a face's layer change by 0.38 Å, though the film passes our mark, so the values that count from it include that rearrangement.", "r²SCAN+rVV10": 0.303, "r²SCAN": 0.188, "PBEsol": 0.149, "LDA": 0.353, "one-shot HSE06": 0.024}], "agreement": {"margin": 0.03, "all methods": {"on_each_member's_sign": {"agree": 4, "disagree": 0, "too_close_to_tell": 1}, "on_each_pair's_order": {"agree": 6, "disagree": 2, "too_close_to_tell": 2}}, "r²SCAN against r²SCAN+rVV10": {"on_each_member's_sign": {"agree": 5, "disagree": 0}, "on_each_pair's_order": {"agree": 9, "disagree": 0, "too_close_to_tell": 1}, "mean_difference": -0.033, "mean_absolute_difference_as_percent_of_the_mean_size": 15.2, "mean_absolute_difference_in_changes_between_members_as_percent_of_their_mean_size": 23.9}, "PBEsol against r²SCAN+rVV10": {"on_each_member's_sign": {"agree": 5, "disagree": 0}, "on_each_pair's_order": {"agree": 9, "disagree": 0, "too_close_to_tell": 1}, "mean_difference": -0.104, "mean_absolute_difference_as_percent_of_the_mean_size": 48.1, "mean_absolute_difference_in_changes_between_members_as_percent_of_their_mean_size": 40.5}, "LDA against r²SCAN+rVV10": {"on_each_member's_sign": {"agree": 5, "disagree": 0}, "on_each_pair's_order": {"agree": 7, "disagree": 0, "too_close_to_tell": 3}, "mean_difference": -0.0796, "mean_absolute_difference_as_percent_of_the_mean_size": 43.3, "mean_absolute_difference_in_changes_between_members_as_percent_of_their_mean_size": 65.9}, "one-shot HSE06 against r²SCAN+rVV10": {"on_each_member's_sign": {"agree": 4, "disagree": 0, "too_close_to_tell": 1}, "on_each_pair's_order": {"agree": 8, "disagree": 1, "too_close_to_tell": 1}, "mean_difference": -0.118, "mean_absolute_difference_as_percent_of_the_mean_size": 52.4, "mean_absolute_difference_in_changes_between_members_as_percent_of_their_mean_size": 56.8}}}, {"quantity": "the change in the top's vacuum level over the bottom's, with the dopants in the top layer, in eV", "methods_and_checks": [{"for": ["monoclinic (P2₁/c), (-111)", "monoclinic (P2₁/c), (001)", "polar orthorhombic (Pca2₁), (100)", "tetragonal (P4₂/nmc), (101)"], "about": "Single points, in VASP unless another code is named, on r²SCAN+rVV10 structures that the learned potential PET-MAD searched, at 0 K with static nuclei. One-shot HSE06 is HSE06's energy and levels on r²SCAN+rVV10's orbitals, without self-consistency. Each member is in the lowest form that was found to keep its phase and its dopants' depth, and their sites in those needn't be alike. It hasn't been checked against measurements. A search with twice the effort, from another seed, found a lower form, by over 0.05 eV a cell, in 3 of 35 of the dopants' depths that keep their phase. The largest gain was 1.05 eV a cell, or 70% of their mean solution energy. A doped film often has several nearly tied forms, and which is lowest can change the vacuum's step by 1 eV, or as much as its whole size."}, {"for": ["polar orthorhombic (Pca2₁), (001), with 2 × (OH⁻ added on the polarisation's positive face and H⁺ added on its negative one)"], "about": "Single points, in VASP unless another code is named, on r²SCAN+rVV10 structures that the learned potential PET-MAD searched, at 0 K with static nuclei. One-shot HSE06 is HSE06's energy and levels on r²SCAN+rVV10's orbitals, without self-consistency. Each member is in the lowest form that was found to keep its phase and its dopants' depth, and their sites in those needn't be alike. It hasn't been checked against measurements. A search with twice the effort, from another seed, found a lower form, by over 0.05 eV a cell, in 3 of 35 of the dopants' depths that keep their phase. The largest gain was 1.05 eV a cell, or 70% of their mean solution energy. With hydrogen on the faces, the levels depend on which of several nearly tied arrangements is lowest. In 33 of our first 94 watered films with several forms, those within 0.1 eV of each other differed by over 0.5 eV in the vacuum's step, and by up to 1.9 eV, or 30% of an ionisation energy. A doped film often has several nearly tied forms, and which is lowest can change the vacuum's step by 1 eV, or as much as its whole size."}], "members": [{"member": "monoclinic (P2₁/c), (-111)", "note": "Its record lists doubts. With the dopants in the second layer, the O vacancy has ended at or partly at the top face, so the values there include its own segregation.", "r²SCAN+rVV10": -0.24, "r²SCAN": -0.24, "PBEsol": -0.24, "LDA": -0.24}, {"member": "monoclinic (P2₁/c), (001)", "note": "Its record lists doubts. "}, {"member": "polar orthorhombic (Pca2₁), (001), with 2 × (OH⁻ added on the polarisation's positive face and H⁺ added on its negative one)", "note": "Its record lists doubts. With the dopants in the middle, the bonds of a face's layer change by 0.50 Å, though the film passes our mark, so the values that count from it include that rearrangement. Its top is the polarisation's negative face.", "r²SCAN+rVV10": 1.05, "r²SCAN": 1.04, "PBEsol": 1.0, "LDA": 1.02}, {"member": "polar orthorhombic (Pca2₁), (100)", "note": "Its record lists doubts. With the dopants in the middle, the bonds of a face's layer change by 0.32 Å, though the film passes our mark, so the values that count from it include that rearrangement.", "r²SCAN+rVV10": -0.01, "r²SCAN": -0.01, "PBEsol": -0.02, "LDA": -0.02}, {"member": "tetragonal (P4₂/nmc), (101)", "note": "Its record lists doubts. With the dopants in the middle, the bonds of a face's layer change by 0.38 Å, though the film passes our mark, so the values that count from it include that rearrangement.", "r²SCAN+rVV10": -0.22, "r²SCAN": -0.21, "PBEsol": -0.24, "LDA": -0.24}]}]}